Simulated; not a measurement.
{"formula": "Hf4Mn3Rh", "space_group": "P2/m", "property": "orbital make-up of the electronic states", "method": {"name": "r²SCAN, with Löwdin's projections of the states", "program": "our DFT code", "known_error": "In our tests on 61 crystals, our DFT code and VASP agreed within 0.05 eV on a centre and 1 point on a share nine times in ten, but another choice of orbitals often changes a share by 10 to 60% of itself, and typically moves a centre by 0.1 eV, or by 0.3 for an early metal's d and 0.7 for a metal's p."}, "notes": ["Our DFT code projects the states on free atoms' orbitals, made orthogonal by Löwdin's method, and our own script averages over energy, so counts and shares are approximate.", "A shell's centre is the mean energy of the middle 80% of its filled states, over all its element's atoms, and its marks are the means around their 10% and 90% points. Its count includes its share of the bonds, so a formally empty shell has one too.", "Energies are from the Fermi level, and states are counted down to −12 eV, or −17 for Hf 5d. A shell may have gaps between its marks, so its centre is a mean and needn't be a level. Weight in a distant band can pull a mark far out, and the centre too.", "Densities of states are of both spins, and are converged to about 5%, except beside narrow peaks and in dips. Those at the Fermi level are averaged over about 0.1 eV, so beside a steep edge they take in its tail.", "The rest of the states lies in shells that aren't named, such as most elements' outer s, or in no orbital, as between the atoms. Most metals' empty p shells aren't projected on, so their neighbours' counts and shares take in part of that weight.", "These states are calculated without spin–orbit coupling, which would split Hf 5d.", "The remaining notes are on the crystal's structure and ground state.", "r²SCAN can give a metal moments that are too large, or that the real one lacks, and can choose the wrong order.", "r²SCAN's large moments on Mn made several metals' volumes over 5% too large in our tests."], "caution": "The crystal's structure or ground state is in some doubt; see the notes after the results.", "values": {"filled_shells": {"Hf 5d": {"electrons_per_atom": 3.1, "centre_eV": -2.25, "lower_mark_eV": -4.4, "upper_mark_eV": -0.4}, "Mn 3d": {"electrons_per_atom": 5.7, "centre_eV": -2.44, "lower_mark_eV": -3.7, "upper_mark_eV": -0.8}, "Rh 4d": {"electrons_per_atom": 8.3, "centre_eV": -3.46, "lower_mark_eV": -4.6, "upper_mark_eV": -1.9}}, "states_at_the_fermi_level_per_eV_per_atom": 0.76, "mean_states_per_eV_per_atom_in_ranges_from_the_fermi_level": {"−1.5 to 0 eV": 0.89, "−0.3 to 0 eV": 0.74, "0 to 0.3 eV": 0.84, "0 to 1.5 eV": 1.01}, "shares_at_the_fermi_level_percent": {"Hf 5d": 48, "Mn 3d": 27, "Rh 4d": 7, "the rest": 17}, "states_at_the_fermi_level_per_eV_per_atom_of_its_element": {"Hf 5d": 0.73, "Mn 3d": 0.56, "Rh 4d": 0.46}}, "structure": {"cell": {"a": 4.747, "b": 3.152, "c": 9.435, "beta": 95.6}, "sites": [["Hf", "1a", 0, 0, 0], ["Hf", "1c", 0, 0, 0.5], ["Hf", "2m", 0.4602, 0, 0.2554], ["Mn", "1e", 0.5, 0.5, 0], ["Mn", "2n", 0.066, 0.5, 0.7596], ["Rh", "1h", 0.5, 0.5, 0.5]], "relaxed_in": "r²SCAN", "starting_structure": "a calculated one from the Alexandria database"}, "ground_state": {"method": "r²SCAN", "program": "our DFT code", "energy_above_hull_meV_per_atom": 103, "magnetic_order": "antiferromagnetic", "kind_of_order_is_decided_in_this_method": false}, "notes_on_the_results": {"notes": ["Within 1.5 eV of the Fermi level the density of states, per eV and atom and averaged over about 0.1 eV, is highest (1.21) at −1.45 eV. Within 1.5 eV of the Fermi level it is lowest (0.72) at −1.15 eV.", "The remaining notes are on the crystal's structure and ground state.", "The crystal's relaxation began in space group Pmmm with 8 atoms in the primitive cell, and didn't keep that symmetry.", "The magnetic order is undecided, since the runs disagree on how the lowest states rank.", "Against the structure on which the magnetic orders were first compared, the lowest one's relaxation strains the crystal by up to 6.7% and shifts atoms by up to 0.31 Å."]}, "run_times": {"this_property": ["Our DFT code, r²SCAN single point with density of states (16 atoms, 176 k-points, 1,029-point k-mesh for the density of states, spin-polarised): 2.8 min on 16 vCPUs (AMD EPYC)."]}}